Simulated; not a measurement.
{"formula": "Ag2MgSiTe4", "space_group": "I-42m", "property": "point defect", "of": {"defect": "Sr on Ag's site"}, "method": {"name": "r²SCAN+rVV10 supercell at one k-point, searched from several starting structures in PBEsol, corrected for its size, and set against HSE06's band edges", "program": "VASP 6.6.1, with our DFT code for the band edges and the permittivity, and pydefect 0.10.1 for the correction"}, "notes": ["Charges from +1 to −1 were calculated, in a supercell of 48 atoms whose images lie 11.7 Å apart. There, at one mean-value k-point, away from Γ, VASP relaxed ten defect structures with PBEsol, and then, with r²SCAN+rVV10, the best at each charge that the defect held. A relaxation stops, often at its first step in the second functional, once it is predicted to gain under 4 meV more in the first or 8 meV in the second, and that gain is counted. One that runs out of steps may have up to 50 meV left. The size correction (after Kumagai and Oba) uses a static permittivity of 9.8 to 9.9 by axis.", "The remaining notes are on the crystal's structure and ground state.", "r²SCAN+rVV10 puts Cu's and Ag's filled d levels too high, so such a compound's gap is typically 0.6 to 1.1 eV too narrow, and can close.", "With spin–orbit coupling a gap in r²SCAN+rVV10 is usually too narrow, so it needn't be nearer the real one than the gap without."], "caution": "Some of these results are doubtful; see the notes after them.", "values": {"host_band_gap_eV": 1.42, "stable_charges": [1, -1], "further_charges_may_be_stable": true, "transition_levels": [{"charges": "+1/-1", "above_valence_band_eV": 1.32, "below_conduction_band_eV": 0.1}], "formation_energy_with_fermi_level_at_valence_band_top_eV": {"+1": 1.13, "-1": 3.77}, "formation_energy_with_fermi_level_in_mid_gap_eV": 1.84, "growth_for_these_energies": {"favours_the_defect": "most", "chemical_potentials_from_elements_at_0_K_eV": {"Sr": -3.99, "Ag": -0.08}, "in_equilibrium_with": ["the phases into which the crystal would decompose, in its place", "solid MgTe from the Materials Project", "solid MgTe₂ from the Materials Project", "solid Si₂Te₃ from our own calculations", "solid Ag₈SiTe₆ from Alexandria", "solid SrTe from the Materials Project"]}}, "structure": {"cell": {"a": 6.27, "c": 12.535}, "sites": [["Ag", "4d", 0, 0.5, 0.25], ["Mg", "2a", 0, 0, 0], ["Si", "2b", 0, 0, 0.5], ["Te", "8i", 0.2297, 0.2297, 0.3799]], "relaxed_in": "r²SCAN+rVV10", "starting_structure": "a calculated one, made by putting other elements into a structure from the Materials Project or the Crystallography Open Database and relaxing it with the learned potential PET-OMat"}, "ground_state": {"method": "r²SCAN+rVV10", "program": "our DFT code", "energy_above_hull_meV_per_atom": 30, "magnetic_order": "none"}, "notes_on_the_results": {"notes": ["Aligned by the mean electrostatic potential, HSE06's valence-band top lies 0.31 eV below r²SCAN+rVV10's, and its conduction-band bottom 0.14 eV above r²SCAN+rVV10's, whose gap is 0.97 eV with the supercell's settings. These values leave out spin–orbit coupling, which narrows the ground state's gap by 0.18 eV. Unless it is said below, a deep level stays put while those edges move, so its depth changes by that edge's shift.", "The level (+1/−1) takes more than one electron at once, but there the charge 0 lies 0.08 eV higher by a hydrogen-like estimate, so near that a negative U isn't shown.", "At a charge of +1, it has 4 Te at 3.09 to 3.12 Å, where Ag had 4 Te at 2.76 Å. At a charge of −1, it has 5 Te at 3.09 to 3.38 Å and 1 Ag at 3.26 Å, where Ag had 4 Te at 2.76 Å, and lies 1.2 Å off the site, and 4 Te atoms have moved 0.7 to 0.8 Å off their sites.", "These energies put the crystal 30 meV per atom above its competing phases of other formulas, which is within the functional's error, so it is taken as level with them, which narrows the chemical potentials' range or fixes them.", "At a charge of −1 the extra electrons spread widely from each of the search's usual starting structures that settled in PBEsol, whose conduction band lies too low. So three distorted starting structures were relaxed again at a k-point where that band lies 0.31 eV higher. The lowest structure that kept those electrons localised was relaxed in r²SCAN+rVV10 at the usual k-point, and kept them there too.", "The level (+1/−1) lies so near the conduction-band bottom that the charge −1 may not be stable. This Sr has its usual valence at a charge of +1, so at −1 the last electrons may be trapped on the host's atoms beside it. Only the nearest neighbours are listed, so longer bonds may be left out."], "on_the_method": {"known_error": "Twenty donors' levels were 0.15 eV from measured ones on average, but the seven deeper than 0.1 eV were 0.4 off and the worst 1.4; formation energies were 0.5 eV off for Schottky and Frenkel pairs, nearly all in halides, and a like calculation of neutral oxygen vacancies was 0.8 eV off."}}, "run_times": {"this_property": ["Our DFT code, r²SCAN single point, 2 runs (8 atoms): 10 s (36 k-points) and 12 s (147 k-points) on 4 vCPUs (AMD EPYC).", "Our DFT code, r²SCAN single point with band energies, 2 runs (8 atoms, 36 k-points): 12 s (bands at 17 k-points) and 16 s (bands at 39 k-points) on 4 vCPUs (AMD EPYC).", "Our DFT code, HSE06 single point with band energies (8 atoms, 75 k-points, bands at 3 k-points): 78 s on 16 vCPUs (AMD EPYC).", "Our DFT code, r²SCAN single point with band energies (8 atoms, 75 k-points, bands at 4 k-points): 12 s on 4 vCPUs (Intel Xeon Platinum 8488C).", "Our DFT code, r²SCAN DFPT Γ-point phonons, permittivity and Born charges with their ground state (8 atoms, 5×5×5 k-mesh, 7×7×7 k-mesh for the density and further k-points of its own for the field's response): 4.6 min on 4 vCPUs (Intel Xeon 6975P-C).", "pydefect, finite-size charge corrections, 13 runs: 1 to 3 s each on 4 vCPUs (AMD EPYC), summing to 31 s.", "Its runs, timed or not, include those on the perfect crystal, and any on an element, but not those behind its hull of competing phases."]}}